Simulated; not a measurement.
{"formula": "BaTi2O5", "space_group": "Pnma", "property": "electronic permittivity and Born charges", "method": {"name": "HSE06 perturbation theory, with the ions held, on the structure from r²SCAN", "program": "dft", "known_error": "In our tests of HSE06 on 19 crystals without moments, the electronic permittivity was typically 2% from the measured one, and at worst 35% too low."}, "notes": ["The indices and the reflectance, at normal incidence, hold well below the gap and above the vibrations, and the polarisability is by Clausius and Mossotti's relation. A single permittivity is a mean over directions, and the single index and the reflectance follow from the mean electronic permittivity. The principal indices are listed lowest first, and the birefringence is their spread.", "Tensors have x along a and y in the plane of a and b, and a Born tensor is that of the atom at its site's listed position, with a row for each direction of the field. An element's sites are numbered in the structure's order.", "The structure's stability wasn't tested in HSE06.", "The remaining notes are on the crystal's structure and ground state.", "In a wide-gap oxide of Ti, V, Nb, Ta, Mo or W, the gap in r²SCAN is typically 0 to 15% below the measured edge of absorption, by our tests."], "values": {"electronic_permittivity": 4.04, "refractive_index": 2.01, "principal_refractive_indices": [2.005, 2.011, 2.012], "birefringence": 0.007, "reflectance_below_the_gap": 0.113, "electronic_polarisability_Å3_per_formula_unit": 13.2, "electronic_permittivity_tensor": [[4.04, 0, 0], [0, 4.02, 0], [0, 0, 4.05]], "born_charges_e": [{"site": "Ba", "mean": 2.83, "tensor": [[2.92, 0, -0.15], [0, 2.75, 0], [0.22, 0, 2.81]]}, {"site": "Ti1", "mean": 4.54, "tensor": [[4.25, 0, 0.02], [0, 5.06, 0], [0.41, 0, 4.3]]}, {"site": "Ti2", "mean": 4.99, "tensor": [[4.76, 0, 0.25], [0, 4.97, 0], [0.35, 0, 5.25]]}, {"site": "O1", "mean": -2.19, "tensor": [[-3.47, 0, 0.28], [0, -1.47, 0], [-0.09, 0, -1.62]]}, {"site": "O2", "mean": -2.6, "tensor": [[-1.19, 0, 0.37], [0, -4.13, 0], [0.42, 0, -2.47]]}, {"site": "O3", "mean": -2.69, "tensor": [[-2.25, 0, -1.15], [0, -1.59, 0], [-1.13, 0, -4.25]]}, {"site": "O4", "mean": -2.63, "tensor": [[-1.28, 0, -0.33], [0, -4.11, 0], [-0.37, 0, -2.49]]}, {"site": "O5", "mean": -2.25, "tensor": [[-3.74, 0, -0.71], [0, -1.49, 0], [-0.48, 0, -1.53]]}]}, "structure": {"cell": {"a": 10.31, "b": 3.918, "c": 10.913}, "sites": [["Ba", "4c", 0.05, 0.25, 0.177], ["Ti", "4c", 0.1469, 0.25, 0.5923], ["Ti", "4c", 0.2662, 0.25, 0.8974], ["O", "4c", 0.0996, 0.25, 0.9247], ["O", "4c", 0.1991, 0.25, 0.4169], ["O", "4c", 0.2655, 0.25, 0.7201], ["O", "4c", 0.3258, 0.25, 0.0694], ["O", "4c", 0.4895, 0.25, 0.8507]], "relaxed_in": "r²SCAN", "starting_structure": "a calculated one from the Materials Project"}, "ground_state": {"method": "r²SCAN", "program": "dft", "energy_above_hull_meV_per_atom": 1, "magnetic_order": "none"}, "run_times": {"this_property": ["HSE06 single point (32 atoms, 6 k-points): 41 s on 16 vCPUs (AMD EPYC).", "HSE06 DFPT permittivity and Born charges with their ground state (32 atoms, 6 k-points): 8.0 min on 16 vCPUs (Intel Xeon).", "Together these used 2.3 vCPU-hours."]}}